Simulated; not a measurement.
{"formula": "MgSn2F6", "space_group": "P2_1/c", "property": "surface energy and band edges", "of": {"face": "(0 1 0)", "termination": "F, with F at 0.42 Å and SnF at 0.52 Å beneath it as cut"}, "method": {"name": "r²SCAN on a slab, with HSE06 for the band edges that are marked so", "program": "dft", "known_error": "In our tests on ten faces, ionisation energies were on average 0.4 eV off in HSE06 and 0.8 in r²SCAN, and up to 1.1 and 1.7 too low (MgO), and seven faces' affinities 0.3 and 0.4 eV off on average, and up to 0.9 and 1.2; the surface energy is untested."}, "notes": ["The band edges are the crystal's own, and leave out the face's states in the gap.", "The cut breaks 4.6 Sn–F (2.08 Å) bonds per nm², for the two new faces together.", "The slab is bare and stoichiometric. A learned potential (PET-OMat) chose its cut and starting positions, from which r²SCAN relaxed it, with its middle held. A reconstruction may have been missed.", "The values leave out spin–orbit coupling.", "The remaining notes are on the crystal's structure and ground state.", "The gap of a halide in r²SCAN is typically 25 to 35% too narrow, by our tests."], "caution": "Some of these results are doubtful; see the notes after them.", "structure": {"cell": {"a": 5.533, "b": 7.756, "c": 9.393, "beta": 124.01}, "sites": [["Mg", "2a", 0, 0, 0], ["Sn", "4e", 0.2648, 0.1197, 0.7411], ["F", "4e", 0.1799, 0.1169, 0.2239], ["F", "4e", 0.2978, 0.6848, 0.6088], ["F", "4e", 0.2715, 0.1313, 0.9657]], "relaxed_in": "r²SCAN", "starting_structure": "a calculated one from the Alexandria database", "slab": {"atoms": 54, "thickness_A": 23.3, "surface_cell": {"a": 5.53, "b": 7.79, "gamma": 92.1}}}, "values": {"surface_energy_J_per_m2": 0.31, "ionisation_energy_eV": 7.12, "electron_affinity_eV": 2.59, "ionisation_energy_hse06_eV": 7.52, "electron_affinity_hse06_eV": 2.3, "gap_at_face_eV": 4.3, "filled_surface_states_above_valence_top_eV": 0.23, "tensile_surface_stress_averaged_over_directions_N_per_m": 0.1, "outer_atoms_move_out_from_slab_middle_A": {"F": -0.25}}, "ground_state": {"method": "r²SCAN", "program": "dft", "energy_above_hull_meV_per_atom": 27, "magnetic_order": "none"}, "notes_on_the_results": {"notes": ["Relaxing forms new Sn–F bonds of 2.10 Å in place of severed ones.", "It moves F atoms by up to 1.6 Å, so the values are of a face that has rearranged, and may no longer end as it was cut.", "Another cut of this face, which the learned potential puts about as low or lower, wasn't calculated to the end or failed a check.", "The remaining notes are on the crystal's structure and ground state.", "An estimate puts this formula's other structure higher. It rests on a stored DFT result in the DFT code's r²SCAN+rVV10, shifted by a fit to the scale of the DFT code's r²SCAN. Only the shift depends on a structure that a learned potential relaxed."]}, "run_times": {"this_property": ["The learned potential PET-OMat, first guess at the structure, which DFT may not use (18 atoms): 13 s on 4 vCPUs (AMD EPYC).", "The learned potential PET-OMat, screening and relaxations of candidate slabs, 3 runs (at most 128 atoms): from 2.4 min (1 face) to 13 min (13 faces) on 16 vCPUs, summing to 18 min.", "r²SCAN relaxation in a fixed cell, 10 runs (cell with vacuum): from 30 s (36 atoms, 9 k-points, 5 steps) to 2.6 min (108 atoms, 6 k-points, 12 steps) on 16 vCPUs (Intel Xeon), summing to 8.9 min.", "r²SCAN single point, 14 runs: from 13 s (36 atoms, 8 k-points, cell with vacuum) to 64 s (108 atoms, 8 k-points, cell with vacuum) on 16 vCPUs (Intel Xeon), summing to 6.8 min.", "r²SCAN single point, 5 runs: from 11 s (18 atoms, 48 k-points) to 47 s (36 atoms, 6 k-points, cell with vacuum) on 4 vCPUs (Intel Xeon), summing to 2.2 min.", "r²SCAN single point with band energies, 5 runs (cell with vacuum): from 60 s (54 atoms, 8 k-points, bands at 22 k-points) to 3.0 min (108 atoms, 8 k-points, bands at 22 k-points) on 16 vCPUs (Intel Xeon), summing to 8.7 min.", "r²SCAN single point with band energies, 2 runs (18 atoms, bands at 1 k-point): 12 s (16 k-points) and 14 s (24 k-points) on 4 vCPUs (Intel Xeon).", "HSE06 single point with band energies (18 atoms, 16 k-points, bands at 6 k-points): 18 s on 16 vCPUs (Intel Xeon).", "HSE06 single point, 4 runs (36 atoms, 6 k-points, cell with vacuum): 66 s to 3.1 min each on 16 vCPUs (Intel Xeon), summing to 6.8 min.", "Together these used 13 vCPU-hours.", "These runs were for 5 cuts of its faces together."]}}